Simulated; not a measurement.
{"formula": "BaPtO3", "space_group": "P6_3cm", "property": "band gap under pressure", "method": {"name": "r²SCAN, from cells of slightly less and more volume with the shape and atoms relaxed, at 0 K", "program": "dft", "known_error": "In our tests of r²SCAN on nine mostly stiff crystals without moments, the gap's dE/d ln V was on average 1.0 eV from the measured one and its dE/dP 7 meV per GPa, though a soft crystal's error per GPa can be many times that."}, "notes": ["The slopes leave out spin–orbit coupling, which can change them.", "The remaining notes are on the crystal's structure and ground state.", "In our tests on compounds of Rh, Ir, Pd, Pt or Au with oxygen or a halogen, the gap in r²SCAN was typically 30 to 50% narrower than HSE06's, which may itself be too wide.", "With spin–orbit coupling a gap in r²SCAN is usually too narrow, so it needn't be nearer the real one than the gap without."], "caution": "Some of these results are doubtful; see the notes after them.", "structure": {"cell": {"a": 9.802, "c": 5.587}, "sites": [["Ba", "6c", 0.3342, 0, 0], ["Pt", "2a", 0, 0, 0.1217], ["Pt", "4b", "1/3", "2/3", 0.3719], ["O", "6c", 0.1513, 0, 0.3702], ["O", "12d", 0.1827, 0.5154, 0.6234]], "relaxed_in": "r²SCAN", "starting_structure": "a guess, made by putting other elements into another crystal's structure, and relaxing or resizing it with learned potentials"}, "values": {"gap_slope_with_pressure_meV_per_GPa": 6.1, "gap_slope_with_log_volume_eV": -0.46, "least_direct_gap_slope_with_log_volume_eV": -1.21, "hydrostatic_bulk_modulus_GPa": 75.0}, "ground_state": {"method": "r²SCAN", "program": "dft", "energy_above_hull_meV_per_atom": 0, "band_gap_eV": 2.35, "band_gap_with_spin_orbit_eV": 2.19, "magnetic_order": "none"}, "notes_on_the_results": {"notes": ["With 2% less and more volume (steps of 0.02 in ln V), and the shape and atoms relaxed, the pressure changes by +1.58 and −1.42 GPa, which is a bulk modulus of 75.0 GPa. Each 1% of volume changes a by 0.42% and c by 0.16%.", "The r²SCAN gap changes by +9 meV when squeezed and by −9 meV when stretched, so dE/d ln V is −0.46 eV and dE/dP is 6.1 meV per GPa.", "The least direct gap changes by +24 meV when squeezed and by −24 meV when stretched, so its dE/d ln V is −1.21 eV and its dE/dP is 16.2 meV per GPa.", "A slope of under 1 eV in the volume is within the method's error, so even its sign is unsure.", "The remaining notes are on the crystal's structure and ground state.", "The ground state's band edges weren't searched for again with spin–orbit coupling, so its gap with that may be too wide."]}, "run_times": {"this_property": ["r²SCAN relaxation in a fixed cell, 5 runs (30 atoms, 112 k-points): from 11 s (1 step) to 74 s (4 steps) on 16 vCPUs, summing to 2.6 min.", "r²SCAN single point with band energies, 3 runs (30 atoms, 36 k-points): from 10 s (bands at 25 k-points) to 14 s (bands at 28 k-points) on 16 vCPUs (AMD EPYC), summing to 38 s.", "Together these used 53 vCPU-minutes."]}}